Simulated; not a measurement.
{"conductor": "Ru (hcp)", "grain_boundary": "asymmetric 70° boundary (10 -6 -4 1)/(8 -6 -2 -9)", "guest": "F", "series": ["One F atom in each repeat of the asymmetric 70° boundary (10 -6 -4 1)/(8 -6 -2 -9) of Ru (hcp)"], "method_of_the_energies": "Plane-wave PAW DFT in our DFT code, at 0 K, without vibrations or spin–orbit coupling. The periodic cell has 238 atoms, and two boundaries about 16 Å apart, which an inversion makes alike. r²SCAN relaxed its atoms (to 0.015 eV/Å, on a coarser mesh, and without the program's test for saddles) and its third vector. The energies are single points on a mesh of 20 k-points in the whole zone, in a single layer along the normal, with a Gaussian smearing of 0.15 eV extrapolated to none, and with the search for lower electronic states on. Those in PBEsol and RPBE are on r²SCAN's structures, scaled evenly to each method's own bulk volume. The plane waves fade out smoothly around 570 eV in r²SCAN, 510 eV in PBEsol and 510 eV in RPBE. The segregation energy is the cost of moving the guest to the boundary from the perfect crystal, so a negative one favours the boundary. In the perfect crystal the guest has the lowest of 5 forms that r²SCAN relaxed, in holes that a learned potential proposed or in an atom's place, or from starts based on forms that our separate searches had found in other cells. That cell is fixed, and has 144 sites and 66 k-points. Any of the host's atoms that are gained or lost count at the bulk's energy. The clean boundary has the same cutoffs and k-points.", "method_of_the_resistance": "Landauer transmission at zero bias between two semi-infinite perfect crystals, from plane-wave PAW DFT in our DFT code, in r²SCAN, PBEsol and LAK (the meta-GGA of Lebeda, Aschebrock and Kümmel), all on one structure. The junction's potential comes from a slab of 344 atoms, with about 15 Å or more of each crystal, k-points that span 38 Å or more, a Gaussian smearing of 0.1 eV and no search for lower electronic states. Each crystal's potential comes from a bulk run of its own. The plane waves fade out smoothly around 570 eV in r²SCAN, 510 eV in PBEsol and 570 eV in LAK. The conductance per area, G, is averaged over the electrons' energies at 300 K, with the atoms at rest, and is summed over 52 inequivalent k-points in r²SCAN, on a fixed mesh of 10×10. With G₁ and G₂ the perfect crystals' ballistic conductances, the specific resistance is 1/G − (1/G₁ + 1/G₂)/2, a formula that takes the arriving electrons' directions to be randomised. 1 fΩ m² is 10⁻¹⁵ Ω m². The junction is one boundary of the periodic cell, cut midway to the next on each side, and not relaxed again. The program's second, refined self-consistent run was left out.", "structure_found_by": "The clean boundary is the lowest that r²SCAN relaxed after a search on learned potentials. The learned potential PET-MAD relaxed one F atom in each of 152 of the boundary's holes, which gave 79 unlike sites that lie within 4 Å of its plane and beside a disturbed atom. This series takes that potential's three lowest, and others spread evenly over its ranks. This one was number 42 from the lowest, and r²SCAN relaxed it, with no annealing. The guests repeat with the cell.", "tests": "For three lone O and C atoms at such boundaries in Ru and Cu, finer meshes at the boundary changed the segregation energy by at most 0.025 eV (2.5%). A finer sum over k-points, with 15 Å of each crystal in place of 11, changed the added resistance by at most 3% of itself. Thicker grains weren't tested with a guest. Without one, grains about 1.7 times as thick changed the resistance by 7% in MoSi2, by 4% in Cu and by under 2% in seven other conductors. On 15 ordered grain boundaries in 11 conductors, 25 Å of each crystal in the slab changed the resistance by at most 0.5%. As a second code, SIESTA with TBtrans repeated 21 of our smaller general boundaries and faults in PBEsol, on the same structures and by the same formula. Of those, 9 had guests, and all were drawn at random. Our DFT code's whole resistance differed from SIESTA's by a median 0.9%, and by at most 19%.", "lab_check": "We found no usable measurement of what a known amount of an impurity adds to a boundary's resistance. On elemental metals' clean boundaries this method missed its lab check, as in earlier studies, since real polycrystals resisted up to several times as much. These energies haven't been compared with measurements.", "geometry": {"chosen": "At random, from the boundaries with unlike planes on the two sides that fit a small periodic cell, are turned by over 15° and lie over 10° from a symmetric one. It stands for a general boundary, but isn't a draw from a real film's.", "lower grain": {"plane": "(10 -6 -4 1)", "along_x": "[0 -1 1 -2]"}, "upper grain": {"plane": "(8 -6 -2 -9)", "along_x": "[-2 -5 7 0]"}, "disorientation_deg": 70, "that_smallest_equivalent_rotation's_axis_from_the_boundary's_normal_deg": 36, "largest_strain_of_either_grain_in_the_plane_percent": 0.14, "r²SCAN_lattice_constants_A": [2.704, 2.704, 4.262]}, "doubts": ["Some of these results are doubtful; see the notes after them."], "guests_per_nm2": 0.99, "segregation_energy_eV": {"r²SCAN": -1.21, "PBEsol": -1.13, "RPBE": -1.03}, "resistance": {"r²SCAN": {"specific_resistance_fOhm_m2": 0.915, "conductance_per_fOhm_m2": 0.6455, "perfect_crystal's_ballistic_conductance_per_fOhm_m2": {"lower grain": 1.48, "upper grain": 1.69}, "percent_of_channels_reflected": {"lower grain": 56.5, "upper grain": 61.7}, "percent_that_must_reflect_for_want_of_a_channel_at_the_same_wavevector_of_this_cell": {"lower grain": 0.0, "upper grain": 12.0}, "change_in_the_resistance_on_every_other_k_point_percent": 0.3}, "PBEsol": {"specific_resistance_fOhm_m2": 0.914, "conductance_per_fOhm_m2": 0.6448, "perfect_crystal's_ballistic_conductance_per_fOhm_m2": {"lower grain": 1.48, "upper grain": 1.68}, "percent_of_channels_reflected": {"lower grain": 56.3, "upper grain": 61.6}, "percent_that_must_reflect_for_want_of_a_channel_at_the_same_wavevector_of_this_cell": {"lower grain": 0.0, "upper grain": 13.0}, "change_in_the_resistance_on_every_other_k_point_percent": 0.0}, "LAK": {"specific_resistance_fOhm_m2": 0.927, "conductance_per_fOhm_m2": 0.641, "perfect_crystal's_ballistic_conductance_per_fOhm_m2": {"lower grain": 1.48, "upper grain": 1.69}, "percent_of_channels_reflected": {"lower grain": 56.8, "upper grain": 62.0}, "percent_that_must_reflect_for_want_of_a_channel_at_the_same_wavevector_of_this_cell": {"lower grain": 0.0, "upper grain": 12.0}, "change_in_the_resistance_on_every_other_k_point_percent": 0.2}}, "its_range_across_methods_as_percent_of_their_mean": 1.4, "resistivity_that_one_such_boundary_across_a_line_every_10_nm_would_add_uOhm_cm": {"r²SCAN": 9.15, "PBEsol": 9.14, "LAK": 9.27}, "the_clean_boundary": {"r²SCAN_energy_J_m2": 2.21, "specific_resistance_fOhm_m2": {"r²SCAN": 0.759, "PBEsol": 0.763, "LAK": 0.765}}, "added_resistance": {"fOhm_m2": {"r²SCAN": 0.156, "PBEsol": 0.152, "LAK": 0.162}, "as_percent_of_the_clean": {"r²SCAN": 20.5, "PBEsol": 19.9, "LAK": 21.2}, "agreement": "Every method has the resistance rise.", "fOhm_m2_on_every_other_k_point": {"r²SCAN": 0.156, "PBEsol": 0.152, "LAK": 0.161}}, "the_boundary": {"about": "In r²SCAN, against the perfect crystal with as many atoms. An atom is disturbed if its dozen or so nearest neighbours lie, as a root mean square, over 0.26 Å from their places on either side. Those counts, the distances and the holes are of the host's atoms alone. A guest's neighbours reach to 1.25 times its shortest bond to another element, allowing for the atoms' sizes.", "guests": [{"height_over_the_boundary's_plane_A": -1.4, "neighbours_A": [["Ru", 2.11], ["Ru", 2.15], ["Ru", 2.17], ["Ru", 2.3], ["Ru", 2.59]], "Voronoi_volume_A3": 12.1, "Bader_charge_e": -0.73}], "the_guest_in_the_bulk": {"sort": "in an atom's place", "neighbours_A": [["Ru", 2.14], ["Ru", 2.15], ["Ru", 2.15]], "Voronoi_volume_A3": 13.6, "Bader_charge_e": -0.68}, "farthest_that_a_host_atom_moved_A": 1.43, "with_the_guests": {"repeat's_area_A2": 100.7, "excess_volume_A3_per_A2": 0.42, "disturbed_atoms_per_nm2": 44.7, "thickness_of_their_layer_A": 7.8, "change_in_pairs_within_3.24_A_per_nm2": {"Ru–Ru": -22.8}, "shortest_distances_A": {"Ru–Ru": {"here": 2.41, "in_the_bulk": 2.64}}, "roomiest_hole's_distance_to_its_atoms_A": {"here": 2.18, "in_the_bulk": 1.89}}, "clean": {"repeat's_area_A2": 100.7, "excess_volume_A3_per_A2": 0.29, "disturbed_atoms_per_nm2": 38.7, "thickness_of_their_layer_A": 6.9, "change_in_pairs_within_3.24_A_per_nm2": {"Ru–Ru": -16.9}, "shortest_distances_A": {"Ru–Ru": {"here": 2.39, "in_the_bulk": 2.64}}, "roomiest_hole's_distance_to_its_atoms_A": {"here": 2.11, "in_the_bulk": 1.89}}}, "structure": {"repeat_in_the_plane_A": [[9.7382, 0.0, 0.0], [4.1066, 10.3436, 0.0]], "lower_crystal": {"fills_the_heights_below_A": -0.134, "vectors_A": [[-9.7382, 0.0, 0.0], [-4.1066, -10.3436, 0.0], [-3.7427, -2.0334, 0.2681]], "atoms_A": [["Ru", 5.054, 1.687, -1.586], ["Ru", 3.558, 0.169, -0.022]]}, "atoms_between_A": [["Ru", 3.569, 0.169, -0.019], ["Ru", 10.276, 10.174, 0.019], ["Ru", 3.912, 8.487, 0.279], ["Ru", 6.546, 8.143, 0.304], ["Ru", 9.917, 6.443, 0.544], ["Ru", 2.808, 6.107, 0.548], ["Ru", 6.185, 4.419, 0.782], ["Ru", 8.789, 4.063, 0.818], ["Ru", 2.439, 2.373, 1.043], ["Ru", 5.074, 2.044, 1.099], ["Ru", 8.417, 0.346, 1.297], ["Ru", 1.312, 0.004, 1.352], ["Ru", 8.806, 8.649, 1.59], ["Ru", 11.401, 8.336, 1.659], ["Ru", 5.058, 6.616, 1.842], ["Ru", 7.662, 6.278, 1.921], ["Ru", 11.046, 4.561, 2.078], ["Ru", 3.936, 4.264, 2.146], ["Ru", 9.92, 2.199, 2.42], ["Ru", 7.313, 2.561, 2.45], ["Ru", 6.16, 0.187, 2.691], ["Ru", 3.531, 0.526, 2.693], ["Ru", 3.896, 8.839, 2.914], ["Ru", 6.499, 8.502, 2.95], ["Ru", 9.927, 6.79, 3.151], ["Ru", 2.817, 6.499, 3.216], ["Ru", 6.209, 4.769, 3.478], ["Ru", 8.813, 4.4, 3.526], ["Ru", 2.473, 2.626, 3.64], ["Ru", 5.068, 2.436, 3.774], ["Ru", 8.375, 0.652, 3.916], ["Ru", 1.307, 0.304, 4.029], ["Ru", 8.807, 9.044, 4.197], ["Ru", 11.391, 8.586, 4.467], ["Ru", 7.627, 6.703, 4.53], ["Ru", 5.036, 7.111, 4.644], ["Ru", 4.026, 4.707, 4.701], ["F", 11.292, 4.006, 5.014], ["Ru", 9.862, 2.369, 5.05], ["Ru", 7.274, 2.991, 5.171], ["Ru", 11.13, 6.082, 5.349], ["Ru", 3.502, 0.845, 5.411], ["Ru", 6.145, 0.544, 5.451], ["Ru", 8.764, 5.084, 6.022], ["Ru", 6.941, 8.686, 6.03], ["Ru", 6.12, 5.254, 6.256], ["Ru", 9.428, 7.875, 6.264], ["Ru", 4.852, 2.871, 6.293], ["Ru", 8.678, 0.207, 6.34], ["Ru", 4.295, 8.26, 6.625], ["Ru", 1.335, 0.227, 6.672], ["Ru", 2.238, 2.762, 6.819], ["Ru", 3.404, 5.133, 7.112], ["Ru", 11.75, 7.482, 7.226], ["Ru", 9.298, 2.487, 7.429], ["Ru", 10.587, 4.875, 7.642], ["Ru", 6.758, 1.949, 7.684], ["Ru", 10.995, 9.712, 7.821], ["Ru", 7.529, 6.893, 7.938], ["Ru", 7.773, 4.339, 8.172], ["Ru", 4.031, 1.592, 8.275], ["Ru", 8.559, 9.301, 8.286], ["Ru", 4.935, 6.552, 8.573], ["Ru", 5.269, 3.91, 8.63], ["Ru", 5.94, 8.944, 8.673], ["Ru", 1.465, 1.329, 8.873], ["Ru", 2.63, 3.615, 9.2], ["Ru", 12.02, 6.188, 9.266], ["Ru", 8.624, 0.872, 9.344], ["Ru", 13.074, 8.586, 9.377], ["Ru", 9.335, 5.857, 9.67], ["Ru", 9.747, 3.251, 9.791], ["Ru", 5.958, 0.476, 9.89], ["Ru", 10.459, 8.236, 9.907], ["Ru", 6.717, 5.496, 10.19], ["Ru", 7.113, 2.847, 10.25], ["Ru", 7.825, 7.879, 10.401], ["Ru", 3.33, 0.128, 10.445], ["Ru", 4.14, 5.135, 10.718], ["Ru", 4.487, 2.479, 10.763], ["Ru", 4.839, 10.102, 10.942], ["Ru", 5.234, 7.516, 10.994], ["Ru", 11.239, 4.754, 11.308], ["Ru", 1.874, 2.137, 11.349], ["Ru", 11.953, 9.732, 11.504], ["Ru", 12.359, 7.148, 11.582], ["Ru", 8.607, 4.392, 11.801], ["Ru", 8.976, 1.741, 11.832], ["Ru", 9.328, 9.371, 12.026], ["Ru", 9.716, 6.766, 12.1], ["Ru", 5.992, 4.004, 12.336], ["Ru", 6.359, 1.384, 12.372], ["Ru", 6.723, 9.002, 12.563], ["Ru", 7.104, 6.406, 12.641], ["Ru", 3.374, 3.648, 12.874], ["Ru", 3.742, 1.024, 12.906], ["Ru", 4.111, 8.649, 13.125], ["Ru", 4.487, 6.031, 13.171], ["Ru", 10.469, 3.274, 13.41], ["Ru", 1.116, 0.66, 13.44], ["Ru", 11.216, 8.273, 13.665], ["Ru", 11.6, 5.656, 13.723], ["Ru", 7.855, 2.909, 13.935], ["Ru", 8.236, 0.284, 13.975], ["Ru", 8.599, 7.9, 14.197], ["Ru", 8.977, 5.291, 14.245], ["Ru", 5.236, 2.542, 14.47], ["Ru", 9.716, 10.267, 14.505], ["Ru", 5.978, 7.531, 14.734], ["Ru", 6.356, 4.922, 14.779], ["Ru", 2.615, 2.174, 15.002], ["Ru", 7.095, 9.901, 15.043], ["Ru", 3.357, 7.168, 15.273], ["Ru", 3.736, 4.552, 15.317], ["Ru", 9.729, 1.805, 15.545], ["Ru", 4.475, 9.534, 15.586], ["Ru", 10.47, 6.799, 15.809], ["Ru", 10.848, 4.183, 15.857], ["Ru", 7.109, 1.437, 16.077], ["Ru", 11.593, 9.164, 16.122]], "upper_crystal": {"fills_the_heights_above_A": 16.232, "vectors_A": [[-9.7382, 0.0, 0.0], [-4.1066, -10.3436, 0.0], [0.7426, 4.988, 0.2679]], "atoms_A": [["Ru", 7.851, 6.427, 16.344], ["Ru", 8.229, 3.811, 16.388]]}}, "notes_on_the_results": {"doubts": ["The guest moved by 0.7 Å from the potential's site, and may now be at another of this series."]}, "run_times": ["relaxations of the guest in the boundary's holes, on the learned potential PET-MAD (238 atoms): 873 s on 32 vCPUs (Intel Xeon).", "r²SCAN relaxation of the boundary with its guest, in our DFT code (238 atoms): 390 s on 32 vCPUs (AMD EPYC).", "r²SCAN single points of the grains' perfect crystals, in our DFT code, 2 runs (2 atoms): 12 to 17 s each on one H200.", "r²SCAN relaxation of the clean boundary, in our DFT code (236 atoms): 12 s on one H200.", "relaxations of the guest in the perfect crystal's holes, on the learned potential PET-MAD (145 atoms): 98 s on 32 vCPUs (AMD EPYC).", "r²SCAN relaxation of the guest in the perfect crystal, in our DFT code, 3 runs (144 to 145 atoms): 16 to 20 s each on one H200.", "r²SCAN relaxation of the guest in the perfect crystal, in our DFT code, 2 runs (144 atoms): 14 to 16 s each on one H100.", "r²SCAN single point of the perfect supercell, in our DFT code, 2 runs (144 atoms): 11 to 66 s each on one H200.", "r²SCAN single point of the guest in the perfect crystal, in our DFT code, 2 runs (144 atoms): 105 to 114 s each on one H100.", "r²SCAN single point of the guest in the perfect crystal, in our DFT code (144 atoms): 110 s on one H200.", "PBEsol relaxation of the bulk, in our DFT code (2 atoms): 8 s on 16 vCPUs (AMD EPYC).", "PBEsol single point of the guest in the perfect crystal, in our DFT code (144 atoms): 55 s on one H100.", "PBEsol single point of the perfect supercell, in our DFT code (144 atoms): 40 s on one H200.", "RPBE relaxation of the bulk, in our DFT code (2 atoms): 9 s on 16 vCPUs (AMD EPYC).", "RPBE single point of the guest in the perfect crystal, in our DFT code (144 atoms): 65 s on one H100.", "RPBE single point of the perfect supercell, in our DFT code (144 atoms): 44 s on one H200.", "r²SCAN single point of the bicrystal with its guests, in our DFT code (238 atoms): 102 s on one H100.", "PBEsol single point of the bicrystal with its guests, in our DFT code (238 atoms): 55 s on one H100.", "PBEsol single points of the grains' perfect crystals, in our DFT code (2 atoms): 13 s on one H200.", "RPBE single point of the bicrystal with its guests, in our DFT code (238 atoms): 61 s on one H100.", "RPBE single points of the grains' perfect crystals, in our DFT code (2 atoms): 9 s on one H200.", "r²SCAN single point of the bicrystal, in our DFT code (236 atoms): 94 s on one H200.", "PBEsol single point of the bicrystal, in our DFT code (236 atoms): 50 s on one H200.", "RPBE single point of the bicrystal, in our DFT code (236 atoms): 46 s on one H200.", "r²SCAN transmission in our DFT code (344 atoms): 379 s on one H100.", "PBEsol transmission in our DFT code (344 atoms): 316 s on one H100.", "LAK transmission in our DFT code (344 atoms): 369 s on one H100.", "r²SCAN transmission in our DFT code (343 atoms): 329 s on one H200.", "PBEsol transmission in our DFT code (343 atoms): 279 s on one H200.", "LAK transmission in our DFT code (343 atoms): 324 s on one H200.", "r²SCAN relaxation of the boundary with its guests taken out again, in our DFT code (236 atoms): 1,277 s on 32 vCPUs (AMD EPYC 9755)."]}